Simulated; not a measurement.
{"what": "Modifying a surface, as before an etch: added Br, on bare NiSi(010), in the setting Pnma, whose b is the shortest axis", "coverage": "16 Br atoms in the cell, which is 14.2 per nm², or 4 for each (1×1) cell of the unreconstructed face", "series": "The coverage changes, through 1, 4, 8, 12 and 16 in the cell.", "method": "Plane-wave PAW DFT in our DFT code, with a smooth cutoff centred on 570 eV, a shifted 3×3 mesh, a dipole correction, and Gaussian smearing of 0.2 eV, extrapolated to zero. Slabs and gases were relaxed in r²SCAN+rVV10. RPBE and rev-vdW-DF2 are single points on the r²SCAN+rVV10 structures and lattice, and of those only rev-vdW-DF2 has dispersion. The cell keeps the untreated lattice, so a modified layer can be strained. Energies have no zero-point, thermal or spin–orbit terms, and none is a barrier. Each slab's energy had a search for lower electronic states, spin-polarised ones included. Each gas is the lowest of a few shapes, in each functional's own lowest spin, which needn't be the measured ground state.", "starting_surface": "Ni₄₀Si₄₀, over 112.9 Å². The slab was cut from the bulk crystal, with 5 atomic layers. The lowest 2 are held at the bulk's places. This five-layer slab takes a (1×2) distortion of up to 0.5 Å, which is calculated and not a measured one, and an adsorbate can change it.", "search": "Basin hopping with short anneals, on the learned potentials PET-MAD-XS and PET-MAD-S (1.6), which have no spin, tried 17,862 structures, with the added atoms on the surface, in its bonds and beneath it. From the lowest, 200 more were tried on another learned potential. In at least one round the lowest there didn't count, as part of its layer had come off or stood too high. The lowest structures at a lower coverage (repeated at other sites) and with other added elements were also tried here, first on a learned potential. The structure shown was missed by this coverage's own search, and made from the lowest with another element in the added one's place. The surface's own atoms could move, but none was added or lost. A structure didn't count if a molecule had come off, if two like added atoms had bonded, if one lay among the held atoms, or if it stood over 6 Å above the starting top. As that limit had refused lower structures here, a last search of 319 more, and then on the other potential, allowed 9 Å. DFT calculated 24 of them and relaxed 13, with PET-MAD-S choosing the optimiser's steps. DFT ranked them without spin, apart from the few that had a search for lower states, and then tried 20 of the others again with spin. The lowest in this cell needn't be the real surface's form, nor one that it can reach.", "known_errors": "This surface's values haven't been checked against measurements. On elemental metals, r²SCAN+rVV10 overbound 14 measured adatoms by a mean 12% of their bonds (0.41 eV), and RPBE erred by 5%. Against nine measured enthalpies of reactions among main-group gases, the bare electronic energies were off by a mean 2% (0.16 eV) in r²SCAN+rVV10, 8% in RPBE, 5% in rev-vdW-DF2 and 2% in HSE06. Against four of tungsten's fluorides, which also lack spin–orbit coupling, r²SCAN+rVV10 overbound by a mean 7% (0.9 eV). Removal energies haven't been checked against measurements, and aren't etch rates. They can jump by several eV between coverages, with how well the hole heals. Of about 1,600 whose remaining atoms another calculation also reached, a fifth were over 10% lower with the rest in its lowest known form. RPBE's removal energies can be far below the others'. In one test each on Si, TiN and HfO₂, relaxing the slabs in RPBE at its own volume raised them by 1, 5 and 19% (up to 0.65 eV), which closed under a fifth of that difference. A second search, twice as hard and from another seed, ended over 0.05 eV a cell above or below the first in 3 of 78 plain overlayers, and in 33 of 76 rebuilt layers. Those 33 differed by a median 3% of the mean reaction energy (0.04 eV), and four by over 10%. On the same structures and one k-point, VASP differed from our DFT code by a mean 0.7% in both 173 reaction energies (0.01 eV) and 100 removal energies (0.03 eV). Lower structures can still have been missed. A rebuilt layer's shift of levels depends on the structure that its search ended in, which all the methods share. In 76 such layers a second search moved it by a mean 22% (0.24 eV) in r²SCAN+rVV10, and by up to 2 eV, with a change of sign. It moved 78 plain overlayers' shifts by a mean 4%, and seven of those by 0.05 to 0.5 eV.", "lowest_structure_in_r²SCAN+rVV10": "Back bonds broken in the cell: 15. Added atoms that lie beneath a neighbour: 2. Atoms other than H, N, O, S and halogens that lie over 1.2 Å from the starting places that they best match: 2 Ni (up to 3.1 Å) and 3 Si (up to 6.4 Å; 2 lifted by over 1.5 Å, and at most 4.8). New bonds among the surface's own atoms: 3 Ni–Ni and 3 Ni–Si.", "reaction_energies_eV (negative is downhill)": [{"reaction": "1/2 Br₂(g) → Br(surface)", "mean_from_the_starting_surface": {"r²SCAN+rVV10": -1.44, "RPBE": -0.89, "rev-vdW-DF2": -1.28}, "methods_on_its_sign": "they agree", "mean_from_12_to_16_in_the_cell": {"r²SCAN+rVV10": -0.85, "RPBE": -0.34, "rev-vdW-DF2": -0.75}}, {"reaction": "Br(g) → Br(surface)", "mean_from_the_starting_surface": {"r²SCAN+rVV10": -2.61, "RPBE": -2.0, "rev-vdW-DF2": -2.52}, "methods_on_its_sign": "they agree"}, {"reaction": "HBr(g) → Br(surface) + 1/2 H₂(g)", "mean_from_the_starting_surface": {"r²SCAN+rVV10": -0.92, "RPBE": -0.41, "rev-vdW-DF2": -0.84}, "methods_on_its_sign": "they agree"}], "taking_off_an_atom": {"about": "The energy to take one atom of the surface into the gas, alone or with ligands from within 5 Å. PET-MAD-S ranked up to 12 unlike atoms that have enough within that reach, mostly with only their own and the nearest others, and DFT relaxed what the easiest of those left behind. That had no further search, so each value is an upper bound on its reaction's energy in this cell. A lone atom was taken from a modified site. Bonds and moves are net changes, since a like atom can drop into the hole. Only these products were tried.", "from_this_surface": [{"leaves_as": "NiBr₂(g)", "its_unpaired_electrons_in_r²SCAN+rVV10": 2, "energy_eV": {"r²SCAN+rVV10": 2.55, "RPBE": 1.75, "rev-vdW-DF2": 2.77}, "methods_on_the_sign": "they agree", "bonds_cut": {"Ni–Si": 3, "Ni–Br": 1, "Si–Br": 1}, "net_bonds_gained_by_the_rest": {"Ni–Br": 2, "Ni–Si": 1, "Si–Br": -1}, "its_ligands": "It had 1 of its 2 ligands, and took 1 from other atoms.", "atoms_tried": 4, "largest_move_of_the_rest_Å": 2.77}, {"leaves_as": "SiBr₄(g)", "its_unpaired_electrons_in_r²SCAN+rVV10": 0, "energy_eV": {"r²SCAN+rVV10": 0.6, "RPBE": -0.78, "rev-vdW-DF2": 0.54}, "methods_on_the_sign": "they disagree, though the two with dispersion agree", "bonds_cut": {"Ni–Br": 1}, "net_bonds_gained_by_the_rest": {"Si–Si": 1, "Ni–Br": 2}, "its_ligands": "It had 4 of its 4 ligands already.", "atoms_tried": 1, "largest_move_of_the_rest_Å": 1.55, "with_the_rest_in_its_lowest_known_form": {"about": "Another calculation reached a lower structure of the remaining atoms, by taking SiBr₄ off the surface with added Br (16 in the cell), in another structure of that surface. Getting there from this one may take several hops, which weren't calculated.", "energy_eV": {"r²SCAN+rVV10": 0.35, "RPBE": -1.26, "rev-vdW-DF2": 0.16}}}], "from_the_starting_surface": [{"leaves_as": "Ni(g)", "its_unpaired_electrons_in_r²SCAN+rVV10": 2, "energy_eV": {"r²SCAN+rVV10": 5.79, "RPBE": 5.2, "rev-vdW-DF2": 5.89}, "methods_on_the_sign": "they agree", "bonds_cut": {"Ni–Si": 4}, "atoms_tried": 3, "largest_move_of_the_rest_Å": 0.39, "with_the_rest_in_its_lowest_known_form": {"about": "Another calculation reached a lower structure of the remaining atoms, by taking NiO off the surface with added O (1 in the cell). Getting there from this one may take several hops, which weren't calculated.", "energy_eV": {"r²SCAN+rVV10": 5.63, "RPBE": 5.11, "rev-vdW-DF2": 5.75}}}], "gave_no_value": ["Ni"]}, "the_modified_layer": {"about": "All in r²SCAN+rVV10, as means over each group. For the surface's own atoms, two numbers are the values before and after the modification. Bonds are judged by distance. A back bond joins two of the starting surface's atoms, other than H and terminal groups, and counts as broken once it's 25% longer or another atom has gone into it. ICOHP (more negative for a stronger covalent bond, and not a bond energy) and the bond order ICOBI come from our DFT code's own, still provisional projection, and compare only between bonds of the same elements. Bader's charges are left out where their basins are in doubt. Löwdin's depend on the projection, and show only trends.", "added_atoms": [{"atoms": "10 Br, bonded to 1 Si", "height_over_those_Å": 1.29, "Bader_charge_e": -0.66, "Löwdin_charge_e": -0.15, "Br–Si": {"length_Å": 2.23, "range_Å": [2.19, 2.31], "ICOHP_eV": -6.25, "ICOBI": 0.89}}, {"atoms": "2 Br, bonded to 1 Ni and 1 Si", "height_over_those_Å": 2.08, "Bader_charge_e": -0.54, "Löwdin_charge_e": -0.15, "Br–Si": {"length_Å": 2.369, "ICOHP_eV": -4.46, "ICOBI": 0.66}, "Br–Ni": {"length_Å": 2.453, "ICOHP_eV": -1.27, "ICOBI": 0.21}}, {"atoms": "2 Br, bonded to 2 Ni", "height_over_those_Å": 1.33, "Bader_charge_e": -0.41, "Löwdin_charge_e": -0.21, "Br–Ni": {"length_Å": 2.385, "range_Å": [2.32, 2.45], "ICOHP_eV": -1.73, "ICOBI": 0.24}}, {"atoms": "2 Br, bonded to 1 Ni and 1 Si, with at least one of those over 0.6 Å above it", "height_over_those_Å": 0.05, "Bader_charge_e": -0.63, "Löwdin_charge_e": -0.09, "Br–Ni": {"length_Å": 2.455, "ICOHP_eV": -1.56, "ICOBI": 0.19}, "Br–Si": {"length_Å": 2.26, "ICOHP_eV": -5.67, "ICOBI": 0.78}}], "lowest_and_highest_added_atom_over_the_starting_top_Å": [0.43, 5.83], "mean_distance_to_the_nearest_like_added_atom_Å": {"Br": 3.44}, "the_surface's_atoms": [{"atoms": "8 Ni, bonded to 1 Br of the added atoms", "rise_Å": 0.08, "Bader_charge_e": [-0.44, -0.27], "change_of_Löwdin_charge_e": -0.02, "back_bonds_an_atom": {"before": 4.9, "kept": 3.5, "broken": 1.4, "new": {"Ni": 0.5, "Si": 0.2}}, "kept_back_bonds": {"to": "Si", "length_Å": [2.298, 2.3], "ICOHP_eV": [-2.07, -2.15], "ICOBI": [0.327, 0.343]}}, {"atoms": "6 Si, bonded to 1 Br of the added atoms", "rise_Å": 0.16, "Bader_charge_e": [0.29, 0.87], "change_of_Löwdin_charge_e": 0.18, "back_bonds_an_atom": {"before": 5.0, "kept": 4.5, "broken": 0.5, "new": {"Ni": 0.5, "Si": 0.3}}, "kept_back_bonds": {"to": "Ni, Si", "length_Å": [2.371, 2.372], "ICOHP_eV": [-2.13, -2.08], "ICOBI": [0.351, 0.323]}}, {"atoms": "2 lifted Si, bonded to 4 Br of the added atoms", "rise_Å": 4.76, "Bader_charge_e": [0.29, 2.65], "change_of_Löwdin_charge_e": 1.15, "back_bonds_an_atom": {"before": 5.0, "kept": 0.0, "broken": 5.0}}], "broken_back_bonds_in_the_cell": 15}, "levels_eV": {"work_function_before_and_after": {"r²SCAN+rVV10": [4.78, 4.65], "RPBE": [4.55, 4.48], "rev-vdW-DF2": [4.87, 4.76]}, "its_change": {"r²SCAN+rVV10": -0.13, "RPBE": -0.07, "rev-vdW-DF2": -0.11}}, "other_structures": {"others_that_r²SCAN+rVV10_relaxed_to_within_0.01_to_0.2_eV_a_cell": 0, "some_with_other_sites_or_bonds (which needn't be the next lowest)": [{"r²SCAN+rVV10_energy_above_this_one_eV_a_cell": 0.25, "added_atoms": "10 Br bonded to 1 Si; 4 Br bonded to 1 Ni and 1 Si; 2 Br bonded to 2 Ni. Broken bonds of the surface's own: 22. New ones: 3."}]}, "structure": {"about": "Relaxed in r²SCAN+rVV10, in Cartesian Å, and without its 32 deepest atoms.", "cell": [[10.179, 0.0, 0.0], [0.0, 11.095, 0.0], [0.0, 0.0, 26.0]], "added": ["Br 10.12 8.60 14.45", "Br 5.03 3.06 14.44", "Br 1.47 3.18 14.08", "Br 6.55 8.72 14.08", "Br 3.24 0.06 13.63", "Br 8.33 5.60 13.63", "Br 8.78 8.42 11.23", "Br 3.69 2.87 11.23", "Br 0.58 0.83 11.16", "Br 5.68 6.38 11.15", "Br 2.13 7.98 10.81", "Br 7.22 2.43 10.81", "Br 5.28 10.25 10.68", "Br 0.19 4.70 10.68", "Br 3.24 5.40 9.04", "Br 8.33 10.95 9.04"], "others": ["Si 8.40 7.77 13.36", "Si 3.31 2.23 13.36", "Ni 8.37 7.49 8.99", "Ni 3.28 1.94 8.99", "Si 1.12 1.37 8.97", "Si 6.21 6.92 8.97", "Si 4.36 0.03 8.68", "Si 9.45 5.58 8.68", "Si 1.57 8.19 8.63", "Si 6.66 2.65 8.63", "Ni 7.34 4.83 8.55", "Ni 2.25 10.38 8.55", "Ni 5.41 9.09 8.52", "Ni 0.33 3.54 8.52", "Ni 4.86 3.90 8.34", "Ni 9.95 9.45 8.34", "Si 8.59 3.35 7.21", "Si 3.50 8.90 7.21", "Ni 0.06 7.18 7.19", "Ni 5.15 1.63 7.19", "Ni 2.57 6.70 7.08", "Ni 7.66 1.16 7.08", "Si 0.97 5.05 6.97", "Si 6.06 10.60 6.97", "Si 3.37 3.14 6.93", "Si 8.47 8.68 6.93", "Ni 5.15 7.34 6.93", "Ni 0.06 1.79 6.92", "Si 5.92 5.21 6.89", "Si 0.83 10.76 6.89", "Ni 7.70 6.60 6.85", "Ni 2.61 1.05 6.85", "Ni 7.60 4.48 5.39", "Ni 2.51 10.03 5.39", "Si 6.71 2.30 5.38", "Si 1.62 7.84 5.38", "Ni 5.02 3.81 5.37", "Ni 10.11 9.35 5.37", "Si 4.12 6.06 5.36", "Si 9.21 0.51 5.36", "Ni 7.57 10.06 5.36", "Ni 2.48 4.51 5.36", "Si 9.31 6.02 5.35", "Si 4.22 0.47 5.35", "Ni 10.10 3.83 5.31", "Ni 5.01 9.38 5.31", "Si 6.69 7.87 5.28", "Si 1.60 2.32 5.28"]}, "run_times": ["r²SCAN+rVV10 relaxation of the starting surface in our DFT code, with other functionals' single points (80 atoms): 3,146 s on 16 vCPUs (Intel Xeon).", "r²SCAN+rVV10 relaxations of a gas in our DFT code, with other functionals' single points, 7 runs (1 to 5 atoms): 29 to 1,673 s each on 8 vCPUs (AMD EPYC, Intel Xeon).", "r²SCAN+rVV10 relaxations with the treatment undone, in our DFT code (80 atoms): 195 s on 32 vCPUs (AMD EPYC 9755).", "r²SCAN+rVV10 relaxations of the surfaces that products leave behind, in our DFT code, with other functionals' single points, 3 runs (79 to 95 atoms): 815 to 3,036 s each on 32 vCPUs (AMD EPYC 9755, Intel Xeon, Intel Xeon 6975P-C).", "basin hopping on the learned potentials PET-MAD-XS and PET-MAD-S (1.6), 3 runs (96 atoms): 863 to 4,297 s each on 16 vCPUs (AMD EPYC, Intel Xeon).", "random changes to structures, with no calculation, 2 runs: 4 to 6 s each on 4 vCPUs (AMD EPYC, AMD EPYC 9755).", "relaxations with a learned potential, and not DFT, 4 runs (96 atoms): 3 to 26 s each on one shared H100.", "r²SCAN+rVV10 relaxations of a coverage's candidates in our DFT code, with other functionals' single points, 5 runs (96 atoms): 1,423 to 9,876 s each on 32 vCPUs (AMD EPYC 9755, Intel Xeon, Intel Xeon 6975P-C)."]}